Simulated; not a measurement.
{"subject": "A step of wet etching: the Si–O bond of SiF₃–OSi(OH)₃, attacked in water by OH⁻, with 1 further water molecule", "context": "The cluster is a free molecule that stands for one site of SiO₂, with no lattice to hold it. The etchant is met in TMAH, KOH and ammonia baths. Clusters and etchants are crossed systematically, so this needn't be a workable etch, and one step's rate isn't a film's etch rate.", "cluster_smiles": "O[Si](O)(O)[O:2][Si:1](F)(F)F", "etchant_smiles": "[OH-:3]", "numbered_atoms": "1 is the centre, 2 leaves it, and 3 or an atom like it attacks. Protons on N, O, S and halogens are free to move, so the names are of the starting forms.", "total_charge": -1, "method": {"search": "A learned potential (OrbMol-v2), with a correction for the solvent that we fitted to DFT, searched at random for the complexes, intermediates and saddles, with protons passing directly or by way of the other molecules. It kept only paths on which the named etchant breaks the named bond, though a water may bind the centre too, and which leave the cluster's other bonds whole. So an attack by another of the molecules, on another bond or on a capping group may be faster. Most of that search ran on a quicker network that we taught to copy the potential, which then refined the lowest. All structures are closed shells, so no path by way of radicals, or of the solid's own electrons and holes, was searched.", "structures_and_vibrations": "B3LYP-D4 in PySCF, in a C-PCM continuum of water with SMD's radii (but at least 2 Å for metals), then converged the lowest candidates, followed each saddle downhill to both its ends by relaxations in short steps, and gave the vibrations, by differences of its forces. Its basis is def2-SVP on H to F, and def2-TZVP on heavier atoms without the main groups' f functions, with diffuse functions on N, chalcogens and halogens. Every structure, vibration and energy here is from DFT or beyond. ", "energies": "Final energies are single points by PySCF, in the def2-TZVPD basis with density fitting, in SMD's continuum of water at 25 °C, with SMD18's radii for Br and I and at least 2 Å for each metal. Elements past Kr have def2's scalar-relativistic core potentials, and there is no other relativity, no spin–orbit coupling and no counterpoise correction. The second continuum is C-PCM, with 1.2 times the van der Waals radii (1.32 Å for H, and at least 2.4 Å for metals) and no surface tensions. The values in a vacuum are on the same structures. There most ions with two or more negative charges don't bind their last electrons, which only the basis holds in. CCSD(T) is a composite estimate of its basis limit in a vacuum, with ωB97M-V's solvation energy added: Hartree–Fock in quadruple zeta, MP2's correlation extrapolated from triple and quadruple zeta (both by PySCF), and Psi4's DLPNO-CCSD(T) less its local MP2 in triple zeta, with its normal cut-offs, but for a tight one on pairs and looser ones on triples. The bases are jun-cc-pV(n+d)Z for H, B to F and Al to Cl, cc-pwCVnZ for the d block, and aug-cc-pwCVnZ less its highest diffuse shell for the heavier p block, with core potentials from Cu on. The d block's outer cores and the heavier p block's d shells are correlated, and other cores are frozen. On 14 small reactions of ours, the local approximation was 0.014 eV (0.6% of their mean size) from canonical CCSD(T) on average, and at most 0.04 eV (3%), and bound every complex a little too weakly.", "charges_and_bond_orders": "Charges, Wiberg's bond orders (both in intrinsic atomic orbitals) and frontier levels are ωB97M-V's in SMD. Atoms are numbered by their lines in that point's own structure, and angles are in degrees.", "free_energies": "A free energy adds to each method's energy the zero-point and thermal terms of a rigid rotor and harmonic oscillator, with Grimme's free-rotor entropy for soft modes, at 1 mol/L. Each state is the lowest arrangement that was found for it, with no symmetry number or entropy of conformers, so values are for one bond. Changes of conformer and of hydrogen bonds, the moves of protons away from an intermediate's centre or within the reactants' and products' complexes, and a metal's uptake of water are all taken to be fast.", "barriers_and_rates": "The barrier is the largest rise in free energy along the path, from the separate reactants, their complex, or any intermediate that is reached before that rise's top. B3LYP-D4, with estimated thermal terms, judges which minima off the path are so reached. But where such a minimum seemed deep enough to raise the barrier, and its way in lay within about 30 kJ/mol of that top, ωB97M-V at 25 °C settles it for all methods. Every method's barrier is along the path that is lowest by ωB97M-V, which needn't be its own lowest. Rates are Eyring's, with no tunnelling or recrossing. The continuum is that of pure water at 25 °C at every temperature, which is a rough stand-in for a hot or concentrated bath, and its own entropy is counted in the energy. Bringing molecules together costs a gas's entropy here, so a barrier from the separate reactants probably grows too fast with temperature, by roughly 15 kJ/mol in 100 K, and these rates give no reliable activation energy."}, "known_errors": "These calculations missed their check against measurements, in every method. On 31 measured rates of molecules in water, ωB97M-V's barriers are 13 kJ/mol (17%) off on average, which is over a hundredfold in rate. It orders 49 of 53 clearly different pairs of molecules' rates rightly, but its differences are about as far off as the measured ones are large. Against 19 etch rates of Si, Ge and their compounds, each taken as one site's barrier, it's 27 kJ/mol (30%) off, and orders only 16 of 21 clear pairs rightly, so it doesn't predict selectivities. Its 22 activation energies are 30 kJ/mol (51%) too low on average. No molecule tested an oxidation, fluoride's attack on Si, or any bond of Si or Ge but Si–O, and nothing tested HfO₂, ZrO₂, a low-k film or any III–V compound but AlN. For Si–O bonds, ωB97M-V's barriers are 13 kJ/mol (19%) too high on average for four methylsiloxanes with H₃O⁺ and OH⁻, but 30 (30%) too low against six etch rates of silica. The continuum alone hydrates a small ion too weakly, so with few waters the separate reactants lie too high, by tens of kJ/mol where there are none, and the levels above them are too low. The barrier can still be much higher, with so little water to carry a proton or hydrate the group that leaves. Water's own path also runs in such a bath, so a barrier above water's doesn't mean that this etchant slows the step. In our own tests, three new searches in place of the one, with an earlier and less thorough way of following them up, moved 102 barriers by 4 kJ/mol (6%) on average, 13 of them by over 10, and by at most 26. Converging and vibrating the structures again in a triple-zeta basis on every atom moved 21 smaller cases' barriers by 1.2 kJ/mol (1.4%) on average, and by at most 4. The forces leave out the grid's response. Adding it, on a finer grid, moved 34 structures' free energies by 0.3 kJ/mol on average (0.4% of a typical barrier), and by at most 3.", "separate_reactants": {"about": "The zero of every level is the cluster alone at 1 mol/L, and the etchant together with its waters at 1 mol/L, each in the continuum.", "cluster": {"centre": "Si6", "centre's_charge": 2.16, "centre's_neighbours": [{"atoms": "Si6–O5", "group": "O(Si), which leaves", "length_ang": 1.58, "bond_order": 0.79, "charge": -1.03, "hydrogen_bonds_accepted": 0}, {"atoms": "Si6–F7", "group": "F", "length_ang": 1.584, "bond_order": 0.66, "charge": -0.57, "hydrogen_bonds_accepted": 0, "angle_from_the_leaving_atom": 112}, {"atoms": "Si6–F8", "group": "F", "length_ang": 1.582, "bond_order": 0.67, "charge": -0.57, "hydrogen_bonds_accepted": 0, "angle_from_the_leaving_atom": 111}, {"atoms": "Si6–F9", "group": "F", "length_ang": 1.584, "bond_order": 0.66, "charge": -0.57, "hydrogen_bonds_accepted": 0, "angle_from_the_leaving_atom": 112}], "highest_filled_eV": -11.769, "lowest_empty_eV": 0.443, "imaginary_modes_counted_as_real_per_cm": ["36i"]}, "etchant_with_its_waters": {"molecules": "OH⁻ + H₂O", "highest_filled_eV": -9.357}}, "mechanism": "associative: the centre takes a new group, and the bond breaks afterwards", "lowest_path_found": [{"point": "the reactants' complex", "molecules": "Si₂H₂O₄F₃⁻ + 2 H₂O", "free_energy_at_25_C_kJ_per_mol": {"ωB97M-V": -41.6, "PBE0-D3(BJ)": -43.2, "r²SCAN-D4": -46.1, "LC-ωPBE-D3(BJ)": -37.9, "CCSD(T)": -40.9, "ωB97M-V in C-PCM": -52.0}, "energy_without_thermal_terms_by_ωB97M-V_kJ_per_mol": -103.3, "centre": "Si6", "centre's_charge": 2.13, "centre's_neighbours": [{"atoms": "Si6–O5", "group": "O(Si), which leaves", "length_ang": 1.57, "bond_order": 0.85, "charge": -1.03, "hydrogen_bonds_accepted": 0}, {"atoms": "Si6–F7", "group": "F", "length_ang": 1.59, "bond_order": 0.65, "charge": -0.57, "hydrogen_bonds_accepted": 0, "angle_from_the_leaving_atom": 114}, {"atoms": "Si6–F8", "group": "F", "length_ang": 1.589, "bond_order": 0.66, "charge": -0.57, "hydrogen_bonds_accepted": 0, "angle_from_the_leaving_atom": 111}, {"atoms": "Si6–F9", "group": "F", "length_ang": 1.59, "bond_order": 0.65, "charge": -0.57, "hydrogen_bonds_accepted": 0, "angle_from_the_leaving_atom": 113}]}, {"point": "saddle 1", "what": "Between the two ends of its descents, Si6–O11 forms and H14 moves from O11 to O4.", "unstable_mode_per_cm": "83i", "that_mode_mostly_changes": ["Si6–O11"], "free_energy_at_25_C_kJ_per_mol": {"ωB97M-V": -36.7, "PBE0-D3(BJ)": -34.0, "r²SCAN-D4": -38.8, "LC-ωPBE-D3(BJ)": -31.4, "CCSD(T)": -34.1, "ωB97M-V in C-PCM": -50.9}, "energy_without_thermal_terms_by_ωB97M-V_kJ_per_mol": -94.8, "centre": "Si6", "centre's_charge": 2.1, "centre's_neighbours": [{"atoms": "Si6–O5", "group": "O(Si), which leaves", "length_ang": 1.582, "bond_order": 0.81, "charge": -1.03, "hydrogen_bonds_accepted": 0}, {"atoms": "Si6–F7", "group": "F", "length_ang": 1.614, "bond_order": 0.61, "charge": -0.59, "hydrogen_bonds_accepted": 0, "angle_from_the_leaving_atom": 104}, {"atoms": "Si6–F8", "group": "F", "length_ang": 1.593, "bond_order": 0.65, "charge": -0.57, "hydrogen_bonds_accepted": 0, "angle_from_the_leaving_atom": 118}, {"atoms": "Si6–F9", "group": "F", "length_ang": 1.594, "bond_order": 0.64, "charge": -0.57, "hydrogen_bonds_accepted": 0, "angle_from_the_leaving_atom": 118}, {"atoms": "Si6–O11", "group": "OH₂", "length_ang": 2.545, "bond_order": 0.14, "charge": -0.8, "hydrogen_bonds_accepted": 0, "angle_from_the_leaving_atom": 83}]}, {"point": "intermediate 1", "what": "an adduct", "molecules": "Si₂H₄O₅F₃⁻ + H₂O", "free_energy_at_25_C_kJ_per_mol": {"ωB97M-V": -115.1, "PBE0-D3(BJ)": -109.1, "r²SCAN-D4": -113.3, "LC-ωPBE-D3(BJ)": -112.6, "CCSD(T)": -108.7, "ωB97M-V in C-PCM": -133.2}, "energy_without_thermal_terms_by_ωB97M-V_kJ_per_mol": -185.0, "centre": "Si6", "centre's_charge": 2.0, "centre's_neighbours": [{"atoms": "Si6–O5", "group": "O(Si), which leaves", "length_ang": 1.662, "bond_order": 0.67, "charge": -1.03, "hydrogen_bonds_accepted": 0}, {"atoms": "Si6–F7", "group": "F", "length_ang": 1.642, "bond_order": 0.59, "charge": -0.6, "hydrogen_bonds_accepted": 0, "angle_from_the_leaving_atom": 118}, {"atoms": "Si6–F8", "group": "F", "length_ang": 1.7, "bond_order": 0.51, "charge": -0.65, "hydrogen_bonds_accepted": 0, "angle_from_the_leaving_atom": 91}, {"atoms": "Si6–F9", "group": "F", "length_ang": 1.718, "bond_order": 0.48, "charge": -0.64, "hydrogen_bonds_accepted": 0, "angle_from_the_leaving_atom": 92}, {"atoms": "Si6–O11", "group": "OH", "length_ang": 1.678, "bond_order": 0.68, "charge": -0.89, "hydrogen_bonds_accepted": 1, "angle_from_the_leaving_atom": 120}]}, {"point": "saddle 2", "what": "Between the two ends of its descents, Si6–O11 forms.", "unstable_mode_per_cm": "71i", "that_mode_mostly_changes": ["Si6–O11"], "free_energy_at_25_C_kJ_per_mol": {"ωB97M-V": -84.6, "PBE0-D3(BJ)": -73.9, "r²SCAN-D4": -80.0, "LC-ωPBE-D3(BJ)": -80.9, "CCSD(T)": -76.4, "ωB97M-V in C-PCM": -100.4}, "energy_without_thermal_terms_by_ωB97M-V_kJ_per_mol": -144.1, "centre": "Si6", "centre's_charge": 1.98, "centre's_neighbours": [{"atoms": "Si6–O5", "group": "O(Si), which leaves", "length_ang": 1.672, "bond_order": 0.64, "charge": -1.04, "hydrogen_bonds_accepted": 0}, {"atoms": "Si6–F7", "group": "F", "length_ang": 1.661, "bond_order": 0.57, "charge": -0.62, "hydrogen_bonds_accepted": 0, "angle_from_the_leaving_atom": 104}, {"atoms": "Si6–F8", "group": "F", "length_ang": 1.688, "bond_order": 0.52, "charge": -0.64, "hydrogen_bonds_accepted": 0, "angle_from_the_leaving_atom": 98}, {"atoms": "Si6–F9", "group": "F", "length_ang": 1.694, "bond_order": 0.52, "charge": -0.64, "hydrogen_bonds_accepted": 0, "angle_from_the_leaving_atom": 98}, {"atoms": "Si6–O10", "group": "OH", "length_ang": 1.709, "bond_order": 0.64, "charge": -0.91, "hydrogen_bonds_accepted": 1, "angle_from_the_leaving_atom": 106}, {"atoms": "Si6–O11", "group": "OH₂", "length_ang": 2.909, "bond_order": 0.07, "charge": -0.78, "hydrogen_bonds_accepted": 0, "angle_from_the_leaving_atom": 178}]}, {"point": "intermediate 2", "what": "an adduct", "molecules": "Si₂H₆O₆F₃⁻", "free_energy_at_25_C_kJ_per_mol": {"ωB97M-V": -84.8, "PBE0-D3(BJ)": -71.1, "r²SCAN-D4": -79.6, "LC-ωPBE-D3(BJ)": -79.8, "CCSD(T)": -73.1, "ωB97M-V in C-PCM": -98.6}, "energy_without_thermal_terms_by_ωB97M-V_kJ_per_mol": -152.4, "centre": "Si6", "centre's_charge": 1.95, "centre's_neighbours": [{"atoms": "Si6–O5", "group": "O(Si), which leaves", "length_ang": 1.711, "bond_order": 0.6, "charge": -1.04, "hydrogen_bonds_accepted": 0}, {"atoms": "Si6–F7", "group": "F", "length_ang": 1.687, "bond_order": 0.53, "charge": -0.64, "hydrogen_bonds_accepted": 0, "angle_from_the_leaving_atom": 96}, {"atoms": "Si6–F8", "group": "F", "length_ang": 1.694, "bond_order": 0.51, "charge": -0.65, "hydrogen_bonds_accepted": 0, "angle_from_the_leaving_atom": 95}, {"atoms": "Si6–F9", "group": "F", "length_ang": 1.693, "bond_order": 0.51, "charge": -0.65, "hydrogen_bonds_accepted": 0, "angle_from_the_leaving_atom": 95}, {"atoms": "Si6–O10", "group": "OH", "length_ang": 1.74, "bond_order": 0.58, "charge": -0.92, "hydrogen_bonds_accepted": 1, "angle_from_the_leaving_atom": 99}, {"atoms": "Si6–O11", "group": "OH₂", "length_ang": 2.141, "bond_order": 0.26, "charge": -0.69, "hydrogen_bonds_accepted": 0, "angle_from_the_leaving_atom": 177}]}, {"point": "saddle 3", "what": "Between the two ends of its descents, Si6–O5 breaks and H14 moves from O11 to O5.", "unstable_mode_per_cm": "1176i", "that_mode_mostly_changes": ["O11–H14", "O5–H14"], "free_energy_at_25_C_kJ_per_mol": {"ωB97M-V": -26.5, "PBE0-D3(BJ)": -20.7, "r²SCAN-D4": -31.5, "LC-ωPBE-D3(BJ)": -25.8, "CCSD(T)": -11.0, "ωB97M-V in C-PCM": -44.2}, "energy_without_thermal_terms_by_ωB97M-V_kJ_per_mol": -92.0, "centre": "Si6", "centre's_charge": 1.96, "centre's_neighbours": [{"atoms": "Si6–O5", "group": "OH(Si), which leaves", "length_ang": 2.033, "bond_order": 0.3, "charge": -0.96, "hydrogen_bonds_accepted": 0}, {"atoms": "Si6–F7", "group": "F", "length_ang": 1.662, "bond_order": 0.55, "charge": -0.63, "hydrogen_bonds_accepted": 0, "angle_from_the_leaving_atom": 166}, {"atoms": "Si6–F8", "group": "F", "length_ang": 1.685, "bond_order": 0.51, "charge": -0.63, "hydrogen_bonds_accepted": 0, "angle_from_the_leaving_atom": 86}, {"atoms": "Si6–F9", "group": "F", "length_ang": 1.687, "bond_order": 0.52, "charge": -0.64, "hydrogen_bonds_accepted": 0, "angle_from_the_leaving_atom": 87}, {"atoms": "Si6–O10", "group": "OH", "length_ang": 1.714, "bond_order": 0.62, "charge": -0.9, "hydrogen_bonds_accepted": 1, "angle_from_the_leaving_atom": 93}, {"atoms": "Si6–O11", "group": "OH", "length_ang": 1.851, "bond_order": 0.45, "charge": -0.81, "hydrogen_bonds_accepted": 1, "angle_from_the_leaving_atom": 71}], "other_changing_bonds": [{"atoms": "O5–H14", "length_ang": 1.197, "bond_order": 0.41}, {"atoms": "O11–H14", "length_ang": 1.235, "bond_order": 0.39}]}, {"point": "the products' complex", "molecules": "SiH₂O₂F₃⁻ + SiH₄O₄", "free_energy_at_25_C_kJ_per_mol": {"ωB97M-V": -109.4, "PBE0-D3(BJ)": -103.5, "r²SCAN-D4": -108.8, "LC-ωPBE-D3(BJ)": -106.1, "CCSD(T)": -103.5, "ωB97M-V in C-PCM": -127.3}, "energy_without_thermal_terms_by_ωB97M-V_kJ_per_mol": -180.6, "centre": "Si6", "centre's_charge": 2.0, "centre's_neighbours": [{"atoms": "Si6–O5", "group": "OH(Si), which leaves", "length_ang": 3.686, "bond_order": 0, "charge": -0.94, "hydrogen_bonds_accepted": 0}, {"atoms": "Si6–F7", "group": "F", "length_ang": 1.705, "bond_order": 0.48, "charge": -0.63, "hydrogen_bonds_accepted": 1}, {"atoms": "Si6–F8", "group": "F", "length_ang": 1.704, "bond_order": 0.51, "charge": -0.65, "hydrogen_bonds_accepted": 0}, {"atoms": "Si6–F9", "group": "F", "length_ang": 1.638, "bond_order": 0.6, "charge": -0.6, "hydrogen_bonds_accepted": 0}, {"atoms": "Si6–O10", "group": "OH", "length_ang": 1.676, "bond_order": 0.68, "charge": -0.89, "hydrogen_bonds_accepted": 1}, {"atoms": "Si6–O11", "group": "OH", "length_ang": 1.676, "bond_order": 0.68, "charge": -0.89, "hydrogen_bonds_accepted": 1}]}], "barrier": {"at_25_C_kJ_per_mol": {"ωB97M-V": 88.6, "PBE0-D3(BJ)": 88.4, "r²SCAN-D4": 81.8, "LC-ωPBE-D3(BJ)": 86.8, "CCSD(T)": 97.7, "ωB97M-V in C-PCM": 88.9}, "range_over_the_methods_kJ_per_mol": 15.9, "that_range_as_percent_of_ωB97M-V's_barrier": 18, "by_ωB97M-V_it_runs": "from intermediate 1 to saddle 3", "its_parts_by_ωB97M-V_kJ_per_mol": {"energy_in_a_vacuum": 96.3, "the_continuum": -3.3, "zero_point_energy": -9.2, "thermal_enthalpy": -3.5, "minus_T_times_entropy": 8.3}, "the_same_rise_by_the_structures'_B3LYP-D4_kJ_per_mol": 99.9}, "rates": [{"celsius": 25, "barrier_by_ωB97M-V_kJ_per_mol": 88.6, "log10_of_the_rate_per_second_with_1_mol_per_L_of_etchant": {"ωB97M-V": -2.7, "PBE0-D3(BJ)": -2.7, "r²SCAN-D4": -1.5, "LC-ωPBE-D3(BJ)": -2.4, "CCSD(T)": -4.3, "ωB97M-V in C-PCM": -2.8}, "log10_of_the_dilute_rate_constant_from_the_separate_reactants_by_ωB97M-V_L_per_mol_s": "so high that the reactants' meeting would limit it"}, {"celsius": 80, "barrier_by_ωB97M-V_kJ_per_mol": 89.8, "log10_of_the_rate_per_second_with_1_mol_per_L_of_etchant": {"ωB97M-V": -0.4, "PBE0-D3(BJ)": -0.4, "r²SCAN-D4": 0.6, "LC-ωPBE-D3(BJ)": -0.2, "CCSD(T)": -1.8, "ωB97M-V in C-PCM": -0.5}}], "another_path": {"mechanism": "associative: the centre takes a new group, and the bond breaks afterwards", "points": ["the reactants' complex", "saddle 1", "intermediate 1", {"point": "saddle 4", "what": "Between the two ends of its descents, Si6–O5 breaks.", "unstable_mode_per_cm": "72i", "that_mode_mostly_changes": ["O5–Si6"], "free_energy_at_25_C_kJ_per_mol": {"ωB97M-V": -24.3, "PBE0-D3(BJ)": -23.9, "r²SCAN-D4": -31.7, "LC-ωPBE-D3(BJ)": -19.3, "CCSD(T)": -19.2, "ωB97M-V in C-PCM": -36.5}, "energy_without_thermal_terms_by_ωB97M-V_kJ_per_mol": -80.9, "centre": "Si6", "centre's_charge": 2.09, "centre's_neighbours": [{"atoms": "Si6–O5", "group": "O(Si), which leaves", "length_ang": 2.89, "bond_order": 0.08, "charge": -1.1, "hydrogen_bonds_accepted": 1}, {"atoms": "Si6–F7", "group": "F", "length_ang": 1.604, "bond_order": 0.63, "charge": -0.59, "hydrogen_bonds_accepted": 0, "angle_from_the_leaving_atom": 174}, {"atoms": "Si6–F8", "group": "F", "length_ang": 1.591, "bond_order": 0.65, "charge": -0.57, "hydrogen_bonds_accepted": 0, "angle_from_the_leaving_atom": 74}, {"atoms": "Si6–F9", "group": "F", "length_ang": 1.596, "bond_order": 0.63, "charge": -0.57, "hydrogen_bonds_accepted": 0, "angle_from_the_leaving_atom": 75}, {"atoms": "Si6–O10", "group": "OH", "length_ang": 1.583, "bond_order": 0.88, "charge": -0.94, "hydrogen_bonds_accepted": 0, "angle_from_the_leaving_atom": 80}], "other_imaginary_modes_counted_as_real_per_cm": ["16i"]}, "the products' complex"], "barrier_at_25_C_kJ_per_mol": {"ωB97M-V": 90.8, "PBE0-D3(BJ)": 85.2, "r²SCAN-D4": 81.6, "LC-ωPBE-D3(BJ)": 93.2, "CCSD(T)": 89.4, "ωB97M-V in C-PCM": 96.7}}, "a_third_path": {"mechanism": "associative: the centre takes a new group, and the bond breaks afterwards", "points": ["the reactants' complex", "saddle 1", "intermediate 1", {"point": "saddle 5", "what": "Between the two ends of its descents, H12 moves from O1 to O11 and H17 moves from O11 to O5.", "unstable_mode_per_cm": "541i", "that_mode_mostly_changes": ["O11–H17", "O5–H17"], "free_energy_at_25_C_kJ_per_mol": {"ωB97M-V": -16.2, "PBE0-D3(BJ)": -15.5, "r²SCAN-D4": -25.2, "LC-ωPBE-D3(BJ)": -16.3, "CCSD(T)": -6.1, "ωB97M-V in C-PCM": -25.6}, "energy_without_thermal_terms_by_ωB97M-V_kJ_per_mol": -78.7, "centre": "Si6", "centre's_charge": 2.02, "centre's_neighbours": [{"atoms": "Si6–O5", "group": "OH(Si), which leaves", "length_ang": 1.715, "bond_order": 0.57, "charge": -0.9, "hydrogen_bonds_accepted": 0}, {"atoms": "Si6–F7", "group": "F", "length_ang": 1.696, "bond_order": 0.5, "charge": -0.63, "hydrogen_bonds_accepted": 0, "angle_from_the_leaving_atom": 88}, {"atoms": "Si6–F8", "group": "F", "length_ang": 1.692, "bond_order": 0.52, "charge": -0.65, "hydrogen_bonds_accepted": 0, "angle_from_the_leaving_atom": 88}, {"atoms": "Si6–F9", "group": "F", "length_ang": 1.634, "bond_order": 0.6, "charge": -0.6, "hydrogen_bonds_accepted": 0, "angle_from_the_leaving_atom": 117}, {"atoms": "Si6–O10", "group": "OH", "length_ang": 1.655, "bond_order": 0.74, "charge": -0.92, "hydrogen_bonds_accepted": 0, "angle_from_the_leaving_atom": 123}], "other_changing_bonds": [{"atoms": "O1–H12", "length_ang": 1.601, "bond_order": 0.17}, {"atoms": "O5–H17", "length_ang": 1.149, "bond_order": 0.47}, {"atoms": "O11–H12", "length_ang": 1.026, "bond_order": 0.67}, {"atoms": "O11–H17", "length_ang": 1.294, "bond_order": 0.35}]}, {"point": "intermediate 3", "what": "an adduct", "molecules": "Si₂H₄O₅F₃⁻ + H₂O", "free_energy_at_25_C_kJ_per_mol": {"ωB97M-V": -33.0, "PBE0-D3(BJ)": -31.0, "r²SCAN-D4": -35.8, "LC-ωPBE-D3(BJ)": -31.4, "CCSD(T)": -27.2, "ωB97M-V in C-PCM": -42.6}, "energy_without_thermal_terms_by_ωB97M-V_kJ_per_mol": -93.5, "centre": "Si6", "centre's_charge": 2.02, "centre's_neighbours": [{"atoms": "Si6–O5", "group": "OH(Si), which leaves", "length_ang": 1.938, "bond_order": 0.38, "charge": -0.86, "hydrogen_bonds_accepted": 0}, {"atoms": "Si6–F7", "group": "F", "length_ang": 1.628, "bond_order": 0.59, "charge": -0.6, "hydrogen_bonds_accepted": 0, "angle_from_the_leaving_atom": 85}, {"atoms": "Si6–F8", "group": "F", "length_ang": 1.628, "bond_order": 0.59, "charge": -0.6, "hydrogen_bonds_accepted": 0, "angle_from_the_leaving_atom": 85}, {"atoms": "Si6–F9", "group": "F", "length_ang": 1.668, "bond_order": 0.55, "charge": -0.64, "hydrogen_bonds_accepted": 0, "angle_from_the_leaving_atom": 175}, {"atoms": "Si6–O10", "group": "OH", "length_ang": 1.62, "bond_order": 0.81, "charge": -0.96, "hydrogen_bonds_accepted": 0, "angle_from_the_leaving_atom": 91}]}, {"point": "saddle 6", "what": "Between the two ends of its descents, Si6–O5 breaks and H14 moves from O11 to O4.", "unstable_mode_per_cm": "114i", "that_mode_mostly_changes": ["O5–Si6"], "free_energy_at_25_C_kJ_per_mol": {"ωB97M-V": -31.7, "PBE0-D3(BJ)": -29.8, "r²SCAN-D4": -35.3, "LC-ωPBE-D3(BJ)": -28.0, "CCSD(T)": -25.7, "ωB97M-V in C-PCM": -42.7}, "energy_without_thermal_terms_by_ωB97M-V_kJ_per_mol": -88.8, "centre": "Si6", "centre's_charge": 2.04, "centre's_neighbours": [{"atoms": "Si6–O5", "group": "OH(Si), which leaves", "length_ang": 2.232, "bond_order": 0.23, "charge": -0.88, "hydrogen_bonds_accepted": 0}, {"atoms": "Si6–F7", "group": "F", "length_ang": 1.611, "bond_order": 0.61, "charge": -0.59, "hydrogen_bonds_accepted": 0, "angle_from_the_leaving_atom": 81}, {"atoms": "Si6–F8", "group": "F", "length_ang": 1.639, "bond_order": 0.58, "charge": -0.62, "hydrogen_bonds_accepted": 0, "angle_from_the_leaving_atom": 174}, {"atoms": "Si6–F9", "group": "F", "length_ang": 1.611, "bond_order": 0.61, "charge": -0.59, "hydrogen_bonds_accepted": 0, "angle_from_the_leaving_atom": 81}, {"atoms": "Si6–O11", "group": "OH", "length_ang": 1.597, "bond_order": 0.87, "charge": -0.97, "hydrogen_bonds_accepted": 0, "angle_from_the_leaving_atom": 86}], "other_changing_bonds": [{"atoms": "O4–H14", "length_ang": 1.44, "bond_order": 0.23}, {"atoms": "O11–H14", "length_ang": 1.058, "bond_order": 0.59}], "other_imaginary_modes_counted_as_real_per_cm": ["12i"]}, "the products' complex"], "barrier_at_25_C_kJ_per_mol": {"ωB97M-V": 98.9, "PBE0-D3(BJ)": 93.6, "r²SCAN-D4": 88.1, "LC-ωPBE-D3(BJ)": 96.2, "CCSD(T)": 102.5, "ωB97M-V in C-PCM": 107.6}}, "net_reaction": {"about": "That bond's reaction with the neutral reagent, between separate molecules in the continuum with no explicit water, each at 1 mol/L but for water, which is pure. Against eight measured equilibria, ωB97M-V's net reactions are 28 kJ/mol (109%) too favourable for the four in which HF replaces a borate's OH, and 6 (47%) off on average for the rest.", "smiles": "O + O[Si](O)(O)O[Si](F)(F)F >> O[Si](F)(F)F + O[Si](O)(O)O", "free_energy_at_25_C_kJ_per_mol": {"ωB97M-V": -0.7, "PBE0-D3(BJ)": -0.2, "r²SCAN-D4": -0.9, "LC-ωPBE-D3(BJ)": 1.0, "CCSD(T)": 1.4, "ωB97M-V in C-PCM": 0.6}, "energy_without_thermal_terms_by_ωB97M-V_kJ_per_mol": 16.5}, "starts_in_the_search": 10632, "series": ["Si–OSi(OH)₃, with OH or F on the centre, in which what changes is the number of F groups on the centre", "SiF–OSi(OH)₃, with F or OSi(OH)₃ on the centre, in which what changes is the number of OSi(OH)₃ groups on the centre", "SiF₃ bound to another Si through O, in which what changes is the group that leaves", "SiF₃ bound to a glass's dopant through O, in which what changes is the group that leaves", "MF₃–OM(OH)₃, in which what changes is the element M", "MF₃–OSi(OH)₃, in which what changes is the element M", "SiF₃–OSi(OH)₃ with each etchant"], "structures_ang": {"the separate cluster": ["O -0.281 1.280 1.276", "Si -0.908 -0.029 0.536", "O -2.305 0.234 -0.246", "O -1.263 -1.268 1.523", "O 0.275 -0.456 -0.522", "Si 1.671 -0.263 -1.237", "F 1.926 1.240 -1.670", "F 1.758 -1.148 -2.545", "F 2.882 -0.685 -0.307", "H -0.795 1.749 1.951", "H -2.367 0.950 -0.896", "H -0.592 -1.604 2.136"], "the reactants' complex": ["O 2.915 -0.075 -1.318", "Si 1.487 0.245 -0.552", "O 1.566 0.631 0.970", "O 0.781 1.323 -1.576", "O 0.568 -1.173 -0.733", "Si -0.549 -2.081 -0.105", "F -0.388 -2.313 1.460", "F -0.553 -3.524 -0.768", "F -2.017 -1.504 -0.308", "O -1.700 1.876 -0.528", "O -0.773 1.251 1.958", "H 3.597 -0.524 -0.799", "H -1.141 0.459 2.377", "H -0.131 1.589 -1.301", "H -2.330 1.201 -0.823", "H -1.484 1.633 0.410", "H 0.151 0.984 1.634"], "saddle 1": ["O -0.986 1.857 -1.097", "Si -0.648 1.020 0.288", "O -1.027 2.058 1.511", "O -1.350 -0.381 0.452", "O 1.017 0.851 0.302", "Si 2.354 0.031 0.499", "F 3.517 1.150 0.474", "F 2.626 -0.621 1.927", "F 2.845 -0.900 -0.699", "O -2.628 -1.471 -1.604", "O 0.750 -1.943 0.578", "H -0.835 1.403 -1.939", "H -0.645 2.947 1.486", "H -0.131 -1.459 0.528", "H -2.167 -1.037 -0.828", "H -3.505 -1.062 -1.630", "H 0.810 -2.443 -0.249"], "intermediate 1": ["O -1.508 2.797 0.658", "Si -0.382 1.651 0.348", "O 0.176 1.079 1.769", "O 0.743 2.487 -0.510", "O -1.005 0.435 -0.543", "Si -0.399 -0.849 -1.406", "F -0.278 -0.696 -3.036", "F -1.954 -1.504 -1.609", "F 1.203 -0.240 -1.277", "O 1.148 -1.443 1.837", "O 0.129 -2.230 -0.613", "H -2.195 2.604 1.313", "H 0.555 0.160 1.807", "H 1.349 1.920 -1.014", "H 2.117 -1.446 1.804", "H 0.862 -1.823 0.973", "H -0.560 -2.902 -0.499"], "saddle 2": ["O 0.130 3.291 -0.529", "Si -0.405 2.103 0.465", "O 0.765 1.652 1.526", "O -1.646 2.863 1.215", "O -0.904 0.782 -0.332", "Si -0.302 -0.766 -0.522", "F -0.948 -1.265 -1.969", "F 1.107 -0.372 -1.363", "F -1.562 -1.604 0.240", "O 0.694 -1.060 0.835", "O 0.691 -3.465 -0.966", "H 0.907 3.107 -1.077", "H 0.955 0.686 1.495", "H 0.916 -3.473 -1.909", "H 0.223 -1.512 1.550", "H 1.541 -3.330 -0.521", "H -2.163 2.363 1.863"], "intermediate 2": ["O 0.178 3.060 -0.649", "Si -0.391 1.959 0.433", "O 0.764 1.573 1.539", "O -1.607 2.823 1.120", "O -0.923 0.597 -0.246", "Si -0.218 -0.941 -0.503", "F -0.911 -1.193 -2.019", "F 1.180 -0.353 -1.258", "F -1.487 -1.819 0.193", "O 0.705 -1.073 0.966", "O 0.601 -2.873 -0.924", "H 0.910 2.782 -1.219", "H 0.927 0.594 1.524", "H 0.686 -3.041 -1.877", "H 0.210 -1.526 1.663", "H 1.497 -2.962 -0.561", "H -2.120 2.393 1.819"], "saddle 3": ["O -1.790 -1.534 1.224", "Si -1.416 0.044 0.969", "O -2.898 0.736 1.009", "O -0.453 0.682 2.128", "O -0.634 0.265 -0.449", "Si 1.344 -0.110 -0.738", "F 2.825 -0.639 -1.274", "F 1.113 -1.453 0.255", "F 1.360 1.237 -1.753", "O 1.808 0.809 0.632", "O 0.365 -1.020 -2.020", "H -1.053 -2.156 1.123", "H -2.953 1.703 0.993", "H -0.543 -0.466 -1.393", "H 2.012 1.730 0.414", "H 0.441 -0.640 -2.909", "H 0.471 0.813 1.791"], "the products' complex": ["O -0.729 -2.505 -0.076", "Si -1.308 -1.203 -0.894", "O -2.506 -1.844 -1.804", "O -0.186 -0.548 -1.886", "O -1.952 -0.084 0.111", "Si 1.456 0.938 1.075", "F 1.093 -0.727 1.088", "F 1.841 2.598 1.081", "F 2.651 0.665 2.161", "O -0.101 1.239 1.618", "O 1.780 0.811 -0.564", "H 0.008 -2.279 0.518", "H -2.999 -1.260 -2.399", "H 0.564 -0.049 -1.477", "H -0.306 2.179 1.737", "H -1.339 0.424 0.698", "H 2.033 1.644 -0.989"], "saddle 4": ["O -0.650 2.142 2.277", "Si 0.119 1.356 1.033", "O -0.328 2.362 -0.214", "O 1.748 1.561 1.330", "O -0.244 -0.167 0.822", "Si 1.017 -1.344 -1.497", "F 1.862 -1.936 -2.724", "F 1.825 -1.882 -0.236", "F 1.272 0.225 -1.634", "O -0.463 -1.862 -1.709", "O -2.348 -1.075 -0.180", "H -0.537 1.761 3.160", "H -0.062 2.056 -1.093", "H 2.315 0.827 1.055", "H -1.263 -1.603 -1.123", "H -2.701 -1.778 0.386", "H -1.562 -0.644 0.348"], "saddle 5": ["O 0.563 -0.457 -2.560", "Si 0.411 -1.084 -1.130", "O -0.716 -2.282 -1.043", "O 1.832 -1.569 -0.455", "O -0.181 0.214 -0.136", "Si -0.590 0.311 1.528", "F -0.190 -1.332 1.663", "F -1.005 1.931 1.275", "F -2.136 -0.033 1.933", "O 0.520 0.679 2.699", "O -0.272 1.862 -1.885", "H 0.112 1.073 -2.416", "H -0.873 -2.666 -0.166", "H 1.785 -1.944 0.438", "H 0.592 1.624 2.899", "H 0.426 2.535 -1.831", "H -0.277 1.137 -0.813"], "intermediate 3": ["O -2.215 -1.073 -0.970", "Si -1.024 0.009 -1.332", "O -0.262 -0.812 -2.541", "O -1.415 1.510 -1.568", "O 0.045 0.002 0.004", "Si 0.749 1.381 1.171", "F 0.041 0.535 2.369", "F 2.209 0.801 0.741", "F 1.430 2.454 2.251", "O -0.028 2.526 0.329", "O 0.829 -2.387 0.676", "H -2.851 -0.813 -0.287", "H 0.466 -0.360 -2.992", "H 0.476 -2.643 1.544", "H -0.610 2.225 -0.454", "H 1.794 -2.438 0.778", "H 0.365 -0.917 0.282"], "saddle 6": ["O -1.482 -2.190 -0.805", "Si -0.323 -1.101 -1.259", "O -1.124 -0.361 -2.503", "O 1.122 -1.665 -1.563", "O -0.114 0.008 -0.020", "Si 1.741 0.564 1.092", "F 0.841 0.055 2.326", "F 3.006 1.077 1.999", "F 1.283 2.027 0.596", "O -2.229 1.362 0.884", "O 2.502 -0.455 0.126", "H -1.250 -2.790 -0.082", "H -0.627 0.301 -3.005", "H 1.971 -0.995 -0.612", "H -2.153 2.302 0.654", "H -0.906 0.509 0.316", "H -2.257 1.351 1.854"]}, "run_times": ["search by a learned potential (OrbMol-v2) plus a model of solvation, 2 runs (12 to 17 atoms): 83 to 1,548 s each on 16 vCPUs (AMD EPYC, Intel Xeon).", "convergence of saddles, with the descents to their ends, by B3LYP-D4 in C-PCM water, in PySCF, 6 runs (17 atoms): 296 to 594 s each on 8 vCPUs (AMD EPYC, Intel Xeon).", "relaxation of the lowest candidates by B3LYP-D4 in C-PCM water, in PySCF, 5 runs (17 atoms): 191 to 289 s each on 8 vCPUs (AMD EPYC, Intel Xeon).", "vibrations by B3LYP-D4 in C-PCM water, in PySCF, 12 runs (12 to 17 atoms): 113 to 386 s each on 16 vCPUs (AMD EPYC, Intel Xeon).", "def2-TZVPD single points in PySCF, in four functionals in SMD water, and in ωB97M-V also in C-PCM and a vacuum, 16 runs (3 to 17 atoms): 18 to 525 s each on 4 vCPUs (AMD EPYC, Intel Xeon).", "relaxation of the lowest candidates by B3LYP-D4 in C-PCM water, in PySCF, 5 runs (3 to 12 atoms): 16 to 435 s each on 4 vCPUs (AMD EPYC).", "search by a learned potential (OrbMol-v2) plus a model of solvation, 4 runs (3 to 9 atoms): 10 to 234 s each on 4 vCPUs (AMD EPYC).", "vibrations by B3LYP-D4 in C-PCM water, in PySCF, 4 runs (3 to 9 atoms): 7 to 62 s each on 4 vCPUs (AMD EPYC)."]}